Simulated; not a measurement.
{"formula": "Ca2Ir4GeP3", "space_group": "P-4m2", "property": "relaxed structure and formation energy", "method": {"name": "r²SCAN", "program": "our DFT code", "known_error": "On compounds other than oxides and halides in our tests, it missed measured formation enthalpies by 0.06 eV per atom and volumes by 1.6% on average. Its competing phases and elements may have used any of our builds. Put on one zero, their energies agreed within 0.13 meV per atom in nine of ten, but about one magnetic run in fifty ended in another state."}, "notes": ["A learned potential took the relaxation's first steps, and DFT finished it. No distortion of lower symmetry was looked for, except any that an order of spins or orbitals brings, so the crystal may be unstable against one.", "The values with spin–orbit coupling rest on a further run, with no atom moved. All the others leave it out. In our tests on six compounds, our DFT code and VASP differed by 0.01 eV per atom on average in the coupling's effect on the formation energy.", "The hull is built from a list of measured and predicted phases of these elements, in the same method. Most of those were relaxed by a learned potential and then loosely by DFT, which in a few left the potential's cell as it was.", "In our tests the cohesive energies of 22 transition metals missed by 0.4 eV per atom on average, and a compound carries its elements' errors in proportion.", "The states at the Fermi level are averaged over about 0.1 eV.", "A label such as Ir1 counts that element's sites, in the structure's order.", "Our list of phases has no other structure of this formula, so none was compared."], "structure": {"cell": {"a": 4.092, "c": 9.815}, "sites": [["Ca", "2g", 0, 0.5, 0.2532], ["Ir", "1a", 0, 0, 0], ["Ir", "1b", 0.5, 0.5, 0], ["Ir", "2g", 0, 0.5, 0.6306], ["Ge", "1c", 0.5, 0.5, 0.5], ["P", "1d", 0, 0, 0.5], ["P", "2g", 0, 0.5, 0.8656]], "relaxed_in": "r²SCAN", "before_relaxation": {"source": "a calculated one from the Alexandria database", "space_group": "P-4m2", "cell": {"a": 4.117, "c": 9.927}, "sites": [["Ca", "2g", 0, 0.5, 0.2533], ["Ir", "1a", 0, 0, 0], ["Ir", "1b", 0.5, 0.5, 0], ["Ir", "2g", 0, 0.5, 0.6315], ["Ge", "1c", 0.5, 0.5, 0.5], ["P", "1d", 0, 0, 0.5], ["P", "2g", 0, 0.5, 0.8659]]}}, "values": {"formation_energy_eV_per_atom": -0.849, "energy_above_hull_meV_per_atom": 105, "cohesive_energy_eV_per_atom": 5.52, "band_gap_eV": 0.0, "states_at_fermi_level_per_eV_per_atom": 0.29, "unenhanced_sommerfeld_coefficient_mJ_per_K2_per_mol_of_atoms": 0.69, "density_g_per_cm3": 10.25, "volume_Å3_per_atom": 16.44, "magnetic_order": "none", "formation_energy_with_spin_orbit_eV_per_atom": -0.836, "band_gap_with_spin_orbit_eV": 0.0, "states_at_fermi_level_with_spin_orbit_per_eV_per_atom": 0.31, "dimensions_of_bonding": 3, "is_polar": false, "nearest_neighbours_Å": {"Ir–P": 2.31, "Ir–Ge": 2.41, "Ca–Ir": 3.11}, "neighbours": {"Ca": "8 Ir (4 at 3.11 and 4 at 3.22 Å), 6 P (4 at 3.12 and 2 at 3.17 Å) and 2 Ge at 3.17 Å [CaP₆ trigonal prism; 1 more P at 3.80 Å]", "Ir1 and Ir2": "4 P at 2.43 Å, 4 Ir at 2.89 Å and 4 Ca at 3.22 Å [IrP₄ tetrahedron, angles 107 to 114°]", "Ir3": "3 P (1 at 2.31 and 2 at 2.41 Å), 2 Ge at 2.41 Å and 4 Ca at 3.11 Å", "Ge": "4 Ir at 2.41 Å, 4 P at 2.89 Å and 4 Ca at 3.17 Å", "P1": "4 Ir at 2.41 Å, 4 Ge at 2.89 Å and 4 Ca at 3.17 Å [distorted PIr₄Ge₄Ca₄ cuboctahedron]", "P2": "5 Ir (1 at 2.31 and 4 at 2.43 Å) and 4 Ca at 3.12 Å"}, "lowest_mixture_of_other_formulas": [{"formula": "CaIr2P2", "space_group": "P3_221", "share_of_atoms": 0.75, "formation_energy_eV_per_atom": -1.026, "structure_is_from": "the Materials Project"}, {"formula": "CaIr2Ge2", "space_group": "I4/mmm", "share_of_atoms": 0.25, "formation_energy_eV_per_atom": -0.736, "structure_is_from": "the Materials Project"}], "energy_above_that_mixture_meV_per_atom": 105}, "notes_on_the_results": {"notes": ["Through its 6 P, Ca shares faces with 2 Ca, edges with 2 Ca, 9 Ir and 2 Ge, and corners with 8 Ca (Ca–P–Ca 126 to 136°), 10 Ir and 4 Ge. Through their 4 P, Ir1 and Ir2 each share edges with 4 Ca and 4 Ir, and corners with 8 Ca and 8 Ir (Ir–P–Ir 114 to 123°). Through its 3 P, Ir3 shares edges with 5 Ca and 2 Ge, and corners with 2 Ca, 10 Ir (Ir–P–Ir 106 to 123°) and 4 Ge. Through its 4 P, Ge shares edges with 4 Ca, 4 Ir and 4 Ge, and corners with 8 Ca, 8 Ir and 4 Ge (Ge–P–Ge 180°).", "The formation energy is relative to fcc Ca, fcc Ir, diamond Ge and black P (measured enthalpies usually start from red P or else from white P, which lies higher).", "No lower state came from starting with parallel spins."]}, "run_times": {"relaxation_and_ground_state": ["The learned potential PET-MAD, first guess at the structure, which DFT may not use (10 atoms): 9 s on 4 vCPUs (AMD EPYC).", "Our DFT code, r²SCAN single point, 5 runs (10 atoms): from 15 s (64 k-points, spin-polarised) to 25 s (576 k-points) on 4 vCPUs (Intel Xeon), summing to 98 s.", "Our DFT code, r²SCAN relaxation (10 atoms, 256 k-points, 6 steps): 11 s on 16 vCPUs (AMD EPYC).", "Our DFT code, r²SCAN single point with band energies (10 atoms, 256 k-points, bands at 148 k-points): 10 s on 16 vCPUs (AMD EPYC).", "Our DFT code, r²SCAN single point with density of states (10 atoms, 147 k-points, 1,176-point k-mesh for the density of states): 22 s on 4 vCPUs (Intel Xeon).", "Our DFT code, r²SCAN+SOC single point with density of states (10 atoms, 147 k-points, 1,176-point k-mesh for the density of states): 33 s on 16 vCPUs (AMD EPYC).", "Together these used 23 vCPU-minutes."]}}